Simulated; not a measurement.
{"subject": "InGaZnO₄ with Ta on 25% of the Zn sites (3.1×10²¹ cm⁻³)", "series": ["Dopants on 25% of the Zn sites of InGaZnO₄ (3.1×10²¹ cm⁻³)", "Ta on Zn in InGaZnO₄"], "host": {"name": "InGaZnO₄", "space_group": "R3m", "conventional_vectors_ang": {"a": [-1.655, 2.867, 0.0], "b": [3.311, 0.0, 0.0], "c": [0.0, 0.0, -25.765]}, "about": "Its lattice was relaxed beforehand in our DFT code, with r²SCAN. It's a crystal with its Ga and Zn in separate layers. Real IGZO has those mixed, and in transistors is mostly amorphous.", "conduction_edge_at": "Γ", "valence_edge_at": "0.33 of the way from Γ to Z"}, "cell": {"about": "One neutral dopant in a periodic cell with the undoped lattice, so the dopants form an ordered array, all of them substitutional, with no pairs, clusters or compensating defects. It doesn't show whether so much can be dissolved, or how much of it would be active in a real sample. In particular, one neutral dopant can't form a negative DX centre by taking another's electron.", "formula": "Zn3In4Ga4O16Ta", "nearest_dopants_apart_ang": 6.6, "vectors_ang": [[-3.311, 5.734, 0.0], [6.621, 0.0, 0.0], [0.0, -3.823, -8.588]]}, "structure": {"method": "r²SCAN in VASP 6.6.1 (our patched build), on a k-mesh of 4×4×4, shifted off Γ, with our own optimiser. PBEsol first relaxed 7 starts with no symmetry in a cell of 63 atoms: the dopant on its site, with its neighbours moved out or in, with a bond broken in either of two ways, and shaken. r²SCAN then relaxed the lowest few there, each with the symmetry that it nearly had, and the best once more with no symmetry and a bond stretched. That search was repeated in a cell of 28 atoms, where free electrons cost more, and its best form, if new, was tried too. The lowest, and up to five others that might be lower at this concentration, were then relaxed in this cell. A form with less symmetry is taken only if it's lower by about 0.03 eV. In r²SCAN, a dopant whose valence differs from the replaced atom's began with a moment, and unless one is given lost it, or was lower without it. A hybrid's own relaxation, which wasn't run, might trap a carrier that this leaves free. On a k-mesh of 6×6×6, shifted off Γ, the best form's forces were large, so it was relaxed again there. The other forms' energies are from before that, on the first mesh.", "known_error": "The search can miss a lower form for a dopant with two or more spare electrons. ", "site": "Zn site, beside 4 O", "point_group": "m", "keeps_the_site's_symmetry": false, "dopant's_move_ang": 0.2, "bonds_ang": ["O 1.889", "O 1.980", "O 1.980", "O 2.020", "O 2.218"], "moment_bohr_magnetons": 1.18, "the_replaced_atom's_bonds_ang": ["O 1.969", "O 1.993", "O 1.993", "O 1.993"], "atoms_near_the_dopant_ang": ["Ta 0.000 0.000 0.000", "O 0.000 1.879 0.192", "O 1.584 -1.120 0.396", "O -1.584 -1.120 0.396", "O 0.000 -0.138 -2.015", "O 0.000 -0.110 2.215", "Ga 0.000 1.784 2.586", "Ga 1.666 -1.148 2.498", "Ga -1.666 -1.148 2.498", "Zn -1.749 2.723 -0.163", "Zn 1.749 2.723 -0.163"], "other_forms": [{"energy_over_it_eV": 0.06, "site": "Zn site, beside 4 O", "point_group": "3m", "keeps_the_site's_symmetry": true, "dopant's_move_ang": 0.11, "bonds_ang": ["O 1.993", "O 1.993", "O 1.993", "O 2.070", "O 2.227"], "moment_bohr_magnetons": 1.75}, {"energy_over_it_eV": 0.03, "site": "Zn site, beside 4 O", "point_group": "m", "keeps_the_site's_symmetry": false, "dopant's_move_ang": 0.13, "bonds_ang": ["O 1.957", "O 1.957", "O 1.996", "O 2.038", "O 2.225"], "moment_bohr_magnetons": 1.5}], "notes": ["Another site or form lies close, and the other methods might prefer it."]}, "lattice_strain": {"method": "r²SCAN in VASP 6.6.1 (our patched build): the doped cell's stress, less the undoped cell's and corrected for the plane waves' cutoff and the forces left on its atoms, over the host's stiffness. This is the strain that would free the cell, to first order, averaged over the dopant's orientations. It includes the free carriers' own effect. The bands below are at the undoped lattice, and the gap's further change is the undoped host's under this strain, in r²SCAN.", "known_error": "Against measured lattices, for 17 dopants in Si, Ge, diamond, GaAs, GaSb and two oxides, the median error in the strain over the dopants' density was 0.25 Å³, or 9%, with every sign right, which passed our check. In those oxides, Nb's in SrTiO₃ was 1% too large, and Sn's in In₂O₃ 37% too small. It has no layered host.", "mean_linear_strain_percent": 1.459, "by_axis_percent": {"across c": 1.185, "along c": 2.006}, "linear_strain_over_the_dopants'_density_ang3": 4.76, "gap's_further_change_eV": -0.183}, "bands": {"method": "Each method is a self-consistent run in VASP 6.6.1 (our patched build) on the structure above, with a Gaussian smearing of 0.08 eV and no spin–orbit coupling. Our own script unfolds its orbitals by projecting them on the host's Bloch states. A doped cell's band edge is where most of the weight of the host's edge state has gone, so the dopant's own states may lie in the gap beyond it. Where the dopant splits degenerate states, an edge or valley is the mean of those that fold onto one k-point of the cell. Changes are from the same cell with no dopant, and an edge's own shift is against the mean potential at the cores of the host's atoms beyond the dopant's neighbours. A share on an atom is that of the weight within all the atoms' spheres. Carriers count as free where over half of their orbital (or 35%, if that gives a whole number of them) lies on the host's few states nearest the edge, or nearly all on its nearest dozen, and the edge itself holds some. Two filled orbitals that share one such state evenly count as one. The plane waves reach 430 eV, with the PAW files Ga_d_GW, In_d_GW, O_GW, Ta_pv and Zn_GW. The undoped host's Fermi surface for that many carriers comes from fine k-meshes of its primitive cell, in the same method, at 0 K, and gives the rigid bands' values. The unfolded band's shift and slope at one pair of k-points then give the values with the dopant, and those with the same carriers in a uniform background in its place. Those points lie away from the array's Bragg planes, on HSE06's surface for the nearest of 0.5, 1, 2 or 3 carriers in the cell. An ordered array also slows an orbital just by mixing in the host's states that it folds nearby, as a random alloy wouldn't. So the slope is divided by that which the same mixture of up to 14 of the nearest would have in the rigid bands. The Fermi level and the edges keep the array's repulsion between those states, except among nearly level ones, whose mean is taken. The optical mass is ne²/ε₀ωp², with ωp unscreened, so a measured plasma edge lies lower by about √ε∞. It has no enhancement by phonons. None of these functionals has the carriers' dynamical screening, which narrows a real doped crystal's gap, and only the hybrid has part of their exchange. The absorption edge is the lowest vertical transition that the carriers don't block, whether or not it's allowed, with no excitons or band tails. The band that holds no carriers is taken to shift as its edge does. The array folds host states near the conduction edge onto each other, and the dopant's self-consistent potential mixes them. The scattering potential is the root-mean-square matrix element between those that first become nearly level, about 2.69 eV from the edge and 1.12 Å⁻¹ apart, times the cell's volume. Where a second band is nearly level at the same wavevector, the mean includes the element with it too, which may be zero by symmetry. In the Born approximation the rate of scattering between them goes as its square. It isn't a mobility, and says nothing of scattering between other states. It's left out where the dopant mixes them strongly with further levels. Levels are from the doped cell's valence edge, and their ranges are over the k-points that were run. The dopant's own are the states with over a quarter of their weight on it, within the energies that were looked at. For these levels, an edge that isn't well defined is taken as the undoped cell's, aligned by the potential at the cores, or, in a cell with no free carriers or partly filled band, as its lowest empty level, if that is higher.", "known_error": "The masses missed our check against measured plasma energies: for 10 pairs of host and dopant, HSE06's median error was 32%, and the meta-GGAs' 19 to 34%. In HSE06, Mo in In₂O₃ got no mass, and counts as a miss. P in Ge was within 1%, Sn in In₂O₃ about 10% too light, C in GaAs 45% too heavy, and Nb in SrTiO₃ 65% too light. Two labs' masses for Al in ZnO themselves differ by a factor of 1.8. The rise of the absorption edge, or of the Fermi level over the valence edge, missed our check: for 10 donors in oxides and GaN, HSE06's was always above the measured one, by a median of 0.24 eV, or 82%, and the meta-GGAs' by 0.23 to 0.29 eV. It had the right order in 39 of the 41 pairs of one lab's samples that differ by over 0.05 eV. The gap's narrowing by carriers missed our check: for Si in β-Ga₂O₃ and Zn in GaAs, HSE06 gave only about 12% of that inferred from measurements, and the meta-GGAs about 5%. Which of a dopant's carriers are bound, and its own levels, weren't checked against measurements, and one dopant in a cell can't be a mixture of charge states. Mo on 6.25% of In₂O₃'s In sites has no free electrons here in HSE06, though measured Mo-doped films have 2 to 5×10²⁰ cm⁻³. In our tests on F in ZnO and Al in Si, a cutoff of 620 eV with finer grids moved the meta-GGAs' change of gap, Fermi level and mass by at most 1%. For Al in 54 atoms of Si, a finer k-mesh moved HSE06's by 3%, 1% and under 1%. The array's shape matters. For 147 dopants in two shapes of cell, scaled to one concentration, r²SCAN's change of gap differed by a median of 0.012 eV (28% of it), and for one in ten by over 0.04 eV, or more than its own size. Between two shapes of cell, for 120 donors and acceptors in r²SCAN, the dopant's effect on the Fermi level differed by a median of 0.006 eV (2% of its depth), and for one in ten by over 0.04 eV (9%). Its effect on the mass differed by under 4% of the mass for nine in ten. ", "HSE06, a screened hybrid": {"k_mesh": "3×3×3, through Γ", "spin": "It was started with a moment, and the array's moments are all parallel. An edge's level is the two spins' mean.", "outcome": "Each dopant gives 2 free electrons to the host's conduction band, or 6.1×10²¹ cm⁻³.", "moment_bohr_magnetons": {"cell": 1.14, "in_the_dopant's_sphere": 0.76, "in_its_neighbours'": 0.02}, "undoped_gap_eV": 2.996, "conduction_edge": {"shift_eV": -0.617, "weight_kept_percent": 97, "on_the_dopant_percent": 2.3, "minority_spin_over_majority_eV": 0.095}, "valence_edge": {"note": "It isn't well defined, since the dopant spreads its weight over levels that lie well apart.", "split_in_the_majority_spin_between": [{"shift_eV": -1.179, "weight_percent": 12}, {"shift_eV": -1.092, "weight_percent": 13}, {"shift_eV": -0.387, "weight_percent": 18}]}, "free_electrons": {"with_the_dopant": {"fermi_level_above_the_conduction_edge_eV": 2.772, "optical_mass_in_electron_masses": 0.731, "unscreened_plasma_energy_eV": 3.4}, "undoped_in_a_uniform_background": {"gap_change_eV": -0.433, "fermi_level_above_the_conduction_edge_eV": 2.959, "absorption_edge's_rise_eV": 2.527, "optical_mass_in_electron_masses": 0.705, "unscreened_plasma_energy_eV": 3.46}, "undoped_with_rigid_bands": {"fermi_level_above_the_conduction_edge_eV": 2.748, "absorption_edge's_rise_eV": 2.749, "optical_mass_in_electron_masses": 0.763, "optical_mass_by_axis": {"across c": 0.673}, "unscreened_plasma_energy_eV": 3.33, "states_at_the_fermi_level_per_eV_cm3": 5.3e+21}}, "band_at_the_fermi_surface": {"slope_over_the_undoped_band's": 1.04, "with_only_the_seven_nearest_put_down_to_the_array": 1.03, "with_the_array's_own_slowing": 0.99, "weight_kept_percent": 86, "on_the_dopant_percent": 4.8, "mostly_in_its_shell": "d", "on_the_replaced_atom_when_undoped_percent": 2.0}, "scattering_potential_for_electrons_eV_ang3": 48.0, "dopant's_own_levels": [{"shell": "d", "lies": "in the conduction band", "spin": "majority", "mean_eV": 3.57, "range_eV": [3.47, 3.66], "filled_percent": 100, "on_the_dopant_percent": 75}, {"shell": "d", "lies": "in the conduction band", "spin": "majority", "mean_eV": 5.47, "range_eV": [5.22, 5.66], "filled_percent": 0, "on_the_dopant_percent": 51}], "energies_looked_at_eV": [-1.5, 5.9], "notes": ["The dopant's effect on the Fermi level's depth is uncertain. Against the uniform background it's -0.19 eV by the sampled k-points, but -0.13 eV by the two cells' own k-meshes, of a depth of 2.77 eV."]}, "r²SCAN, a meta-GGA": {"k_mesh": "6×6×6, shifted off Γ", "spin": "It was started with a moment, and the array's moments are all parallel. An edge's level is the two spins' mean.", "outcome": "Each dopant gives 2 free electrons to the host's conduction band, or 6.1×10²¹ cm⁻³.", "moment_bohr_magnetons": {"cell": 1.18, "in_the_dopant's_sphere": 0.77, "in_its_neighbours'": 0.03}, "undoped_gap_eV": 1.748, "conduction_edge": {"shift_eV": -0.182, "weight_kept_percent": 97, "on_the_dopant_percent": 2.2, "minority_spin_over_majority_eV": 0.073}, "valence_edge": {"note": "It isn't well defined, since the dopant spreads its weight over levels that lie well apart.", "split_in_the_majority_spin_between": [{"shift_eV": -1.218, "weight_percent": 11}, {"shift_eV": -1.13, "weight_percent": 10}, {"shift_eV": -0.508, "weight_percent": 26}]}, "free_electrons": {"with_the_dopant": {"fermi_level_above_the_conduction_edge_eV": 2.534, "optical_mass_in_electron_masses": 0.833, "unscreened_plasma_energy_eV": 3.19}, "undoped_in_a_uniform_background": {"gap_change_eV": -0.028, "fermi_level_above_the_conduction_edge_eV": 2.722, "absorption_edge's_rise_eV": 2.695, "optical_mass_in_electron_masses": 0.784, "unscreened_plasma_energy_eV": 3.28}, "undoped_with_rigid_bands": {"fermi_level_above_the_conduction_edge_eV": 2.683, "absorption_edge's_rise_eV": 2.684, "optical_mass_in_electron_masses": 0.795, "optical_mass_by_axis": {"across c": 0.706}, "unscreened_plasma_energy_eV": 3.26, "states_at_the_fermi_level_per_eV_cm3": 5.6e+21}}, "band_at_the_fermi_surface": {"slope_over_the_undoped_band's": 0.96, "with_only_the_seven_nearest_put_down_to_the_array": 0.94, "with_the_array's_own_slowing": 0.91, "weight_kept_percent": 82, "on_the_dopant_percent": 6.7, "mostly_in_its_shell": "d", "on_the_replaced_atom_when_undoped_percent": 1.9}, "scattering_potential_for_electrons_eV_ang3": 39.0, "dopant's_own_levels": [{"shell": "d", "lies": "in the conduction band", "spin": "majority", "mean_eV": 3.31, "range_eV": [3.14, 3.49], "filled_percent": 100, "on_the_dopant_percent": 70}, {"shell": "d", "lies": "in the conduction band", "spin": "majority", "mean_eV": 4.24, "range_eV": [3.75, 4.58], "filled_percent": 13, "on_the_dopant_percent": 53}], "energies_looked_at_eV": [-1.6, 5.1], "notes": ["The dopant's effect on the Fermi level's depth is uncertain, as another method's note shows."]}, "TASK, a meta-GGA made for band gaps": {"k_mesh": "6×6×6, shifted off Γ", "spin": "It was started with a moment, and the array's moments are all parallel. An edge's level is the two spins' mean.", "outcome": "States that aren't host-like lie at the Fermi level and pin it, so each dopant gives about 1.59 free electrons to the host's conduction band, or 4.9×10²¹ cm⁻³. That is our estimate of what the band holds once it has one Fermi level with those states, whose own levels are held fixed. The run's coarse k-mesh counts 1.61. It's more sensitive still to the dopant's bonds, which are r²SCAN's in every method. ", "moment_bohr_magnetons": {"cell": 1.58, "in_the_dopant's_sphere": 1.03, "in_its_neighbours'": -0.04}, "undoped_gap_eV": 2.669, "conduction_edge": {"shift_eV": -0.296, "weight_kept_percent": 96, "on_the_dopant_percent": 2.4, "minority_spin_over_majority_eV": 0.203}, "valence_edge": {"note": "It isn't well defined, since the dopant spreads its weight over levels that lie well apart.", "split_in_the_majority_spin_between": [{"shift_eV": -1.254, "weight_percent": 7}, {"shift_eV": -1.11, "weight_percent": 9}, {"shift_eV": -0.529, "weight_percent": 33}]}, "free_electrons": {"with_the_dopant": {"fermi_level_above_the_conduction_edge_eV": 2.362}, "undoped_with_rigid_bands": {"fermi_level_above_the_conduction_edge_eV": 2.366, "absorption_edge's_rise_eV": 2.368, "optical_mass_in_electron_masses": 0.721, "optical_mass_by_axis": {"across c": 0.624}, "unscreened_plasma_energy_eV": 3.05, "states_at_the_fermi_level_per_eV_cm3": 4.5e+21}}, "dopant's_own_levels": [{"shell": "d", "lies": "in the conduction band", "spin": "majority", "mean_eV": 4.14, "range_eV": [3.54, 5.19], "filled_percent": 80, "on_the_dopant_percent": 63}], "energies_looked_at_eV": [-1.5, 5.9], "notes": ["We couldn't follow the unfolded band at the sampled k-points, where the dopant mixes strongly with it or another band crosses it, so it's given no mass, and its Fermi level takes the host's band as rigid beyond the edge.", "The dopant's effect on the Fermi level's depth is uncertain, as another method's note shows."]}, "LAK, a meta-GGA made for gaps and bonding": {"k_mesh": "6×6×6, shifted off Γ", "spin": "It was started with a moment, and the array's moments are all parallel. An edge's level is the two spins' mean.", "outcome": "Each dopant gives 2 free electrons to the host's conduction band, or 6.1×10²¹ cm⁻³.", "moment_bohr_magnetons": {"cell": 1.28, "in_the_dopant's_sphere": 0.83, "in_its_neighbours'": 0.04}, "undoped_gap_eV": 1.981, "conduction_edge": {"shift_eV": -0.136, "weight_kept_percent": 97, "on_the_dopant_percent": 2.4, "minority_spin_over_majority_eV": 0.093}, "valence_edge": {"note": "It isn't well defined, since the dopant spreads its weight over levels that lie well apart.", "split_in_the_majority_spin_between": [{"shift_eV": -1.217, "weight_percent": 10}, {"shift_eV": -1.03, "weight_percent": 7}, {"shift_eV": -0.521, "weight_percent": 29}]}, "free_electrons": {"with_the_dopant": {"fermi_level_above_the_conduction_edge_eV": 2.504, "optical_mass_in_electron_masses": 0.845, "unscreened_plasma_energy_eV": 3.16}, "undoped_in_a_uniform_background": {"gap_change_eV": 0.035, "fermi_level_above_the_conduction_edge_eV": 2.691, "absorption_edge's_rise_eV": 2.727, "optical_mass_in_electron_masses": 0.769, "unscreened_plasma_energy_eV": 3.32}, "undoped_with_rigid_bands": {"fermi_level_above_the_conduction_edge_eV": 2.663, "absorption_edge's_rise_eV": 2.664, "optical_mass_in_electron_masses": 0.779, "optical_mass_by_axis": {"across c": 0.694}, "unscreened_plasma_energy_eV": 3.3, "states_at_the_fermi_level_per_eV_cm3": 5.5e+21}}, "band_at_the_fermi_surface": {"slope_over_the_undoped_band's": 0.92, "with_only_the_seven_nearest_put_down_to_the_array": 0.9, "with_the_array's_own_slowing": 0.87, "weight_kept_percent": 75, "on_the_dopant_percent": 11.0, "mostly_in_its_shell": "d", "on_the_replaced_atom_when_undoped_percent": 2.0}, "dopant's_own_levels": [{"shell": "d", "lies": "in the conduction band", "spin": "majority", "mean_eV": 3.27, "range_eV": [3.09, 3.42], "filled_percent": 100, "on_the_dopant_percent": 71}, {"shell": "d", "lies": "in the conduction band", "spin": "majority", "mean_eV": 4.41, "range_eV": [3.94, 4.78], "filled_percent": 22, "on_the_dopant_percent": 53}], "energies_looked_at_eV": [-1.5, 5.3], "notes": ["The dopant's effect on the Fermi level's depth is uncertain. Against the uniform background it's -0.19 eV by the sampled k-points, but -0.22 eV by the two cells' own k-meshes, of a depth of 2.50 eV.", "The mass with the dopant is rough, and may change much with the cell, since the band keeps only 60% of its weight at the sampled k-points."]}}, "run_times": ["PBEsol relaxation of a doped cell in VASP, 14 runs (28 to 63 atoms): 106 to 1,637 s each on 8 vCPUs (AMD EPYC).", "r²SCAN relaxation of a doped cell in VASP, 14 runs (28 to 63 atoms): 359 to 6,917 s each on 32 vCPUs (AMD EPYC, Intel Xeon).", "r²SCAN relaxation of a doped cell in VASP (28 atoms): 881 s on 8 vCPUs (Intel Xeon).", "r²SCAN relaxation of a doped cell in VASP, 2 runs (28 atoms): 1,314 to 1,788 s each on 16 vCPUs (AMD EPYC, Intel Xeon).", "r²SCAN stress of the doped cell in VASP, 2 runs (28 atoms): 1,665 to 2,045 s each on 32 vCPUs (AMD EPYC).", "r²SCAN stress of the undoped cell in VASP (28 atoms): 1,023 s on 16 vCPUs (AMD EPYC).", "r²SCAN bands of the doped cell in VASP (28 atoms): 1,903 s on 32 vCPUs (Intel Xeon).", "r²SCAN bands of the undoped cell in VASP (28 atoms): 844 s on 16 vCPUs (AMD EPYC).", "r²SCAN bands of the undoped cell with carriers in a uniform background in VASP (28 atoms): 674 s on 16 vCPUs (AMD EPYC).", "TASK bands of the doped cell in VASP (28 atoms): 2,423 s on 32 vCPUs (Intel Xeon).", "TASK bands of the undoped cell in VASP (28 atoms): 1,051 s on 16 vCPUs (AMD EPYC).", "TASK bands of the undoped cell with carriers in a uniform background in VASP (28 atoms): 939 s on 16 vCPUs (AMD EPYC).", "LAK bands of the doped cell in VASP (28 atoms): 1,170 s on 32 vCPUs (AMD EPYC).", "LAK bands of the undoped cell in VASP (28 atoms): 694 s on 16 vCPUs (AMD EPYC).", "LAK bands of the undoped cell with carriers in a uniform background in VASP (28 atoms): 767 s on 16 vCPUs (AMD EPYC).", "HSE06 bands of the doped cell in VASP (28 atoms): 5,676 s on 32 vCPUs (AMD EPYC).", "HSE06 bands of the undoped cell in VASP (28 atoms): 2,846 s on 32 vCPUs (AMD EPYC).", "HSE06 bands of the undoped cell with carriers in a uniform background in VASP (28 atoms): 1,733 s on 32 vCPUs (Intel Xeon)."]}